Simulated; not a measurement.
{"formula": "CsPb2NpCl8", "space_group": "P-1", "property": "electric field gradients and quadrupole couplings", "method": {"name": "r²SCAN+U (U = 1 eV on Np)", "program": "dft", "known_error": "In our tests on 74 crystals, none a known magnet or with a U, 83 quadrupole couplings lay typically 10% from the measured ones, but small ones can be far off, and in four salts with nearly degenerate d orbitals Fe's Mössbauer splittings were mostly 1.6 to 3 times too large."}, "notes": ["The gradients are for atoms at rest. Vzz is the tensor's principal value of largest size. A coupling is the size of eQVzz/h, for the isotope's tabulated quadrupole moment Q (Stone, IAEA, INDC(NDS)-0833, 2021). A site's number counts its element's sites in the structure's order.", "Spin–orbit coupling is left out, which can move the gradients at and beside Pb and Np. In our tests it moved some heavy elements' by next to nothing, and Bi's in Bi₂Se₃ by over half.", "We haven't compared a gradient at Pb with measurement, so the known error doesn't cover it.", "The gradients are those of the magnetic state, whose order, uneven filling of the orbitals or slight distortion can give a site a gradient or an asymmetry that the structure's symmetry forbids. Where it makes a site's atoms differ, the largest is given. An NQR line leaves out the hyperfine field of that order, which would split it.", "The remaining notes are on the crystal's structure and ground state.", "The ground state's moments on neptunium are the spins alone, without the orbital moments that spin–orbit coupling brings. The real moments on neptunium, and their order, may be quite different, or they may vanish.", "With spin–orbit coupling a gap in r²SCAN+U is usually too narrow, so it needn't be nearer the real one than the gap without.", "r²SCAN+U can choose the wrong magnetic order, or give one to a crystal that really has none."], "caution": "Some of these results are doubtful; see the notes after them.", "structure": {"cell": {"a": 6.689, "b": 6.658, "c": 9.362, "alpha": 84.56, "beta": 84.5, "gamma": 89.27}, "sites": [["Cs", "1a", 0, 0, 0], ["Pb", "2i", 0.5059, 0.5121, 0.2453], ["Np", "1b", 0, 0, 0.5], ["Cl", "2i", 0.2496, 0.8456, 0.7], ["Cl", "2i", 0.265, 0.8701, 0.2853], ["Cl", "2i", 0.245, 0.3418, 0.4834], ["Cl", "2i", 0.2543, 0.4234, 0.0523]], "relaxed_in": "r²SCAN+U (U = 1 eV on Np)", "starting_structure": "a calculated one from the Alexandria database"}, "values": {"sites": {"Cs": {"Vzz_1e21_V_per_m2": -8.1, "asymmetry": 0.35, "isotope": "133Cs", "quadrupole_coupling_size_MHz": 0.672, "highest_NQR_line_MHz": 0.142}, "Pb": {"Vzz_1e21_V_per_m2": -14.7, "asymmetry": 0.39}, "Np": {"Vzz_1e21_V_per_m2": null}, "Cl1": {"Vzz_1e21_V_per_m2": 6.81, "asymmetry": 0.42, "Vzz_axis": "at 24° to its shortest bond (to Np)", "isotope": "35Cl", "quadrupole_coupling_size_MHz": 13.5, "highest_NQR_line_MHz": 6.93}, "Cl2": {"Vzz_1e21_V_per_m2": 6.61, "asymmetry": 0.33, "Vzz_axis": "at 26° to its shortest bond (to Np)", "isotope": "35Cl", "quadrupole_coupling_size_MHz": 13.1, "highest_NQR_line_MHz": 6.65}, "Cl3": {"Vzz_1e21_V_per_m2": -6.92, "asymmetry": 0.98, "isotope": "35Cl", "quadrupole_coupling_size_MHz": 13.7, "highest_NQR_line_MHz": 7.86}, "Cl4": {"Vzz_1e21_V_per_m2": 8.26, "asymmetry": 0.23, "Vzz_axis": "at 16° to its shortest bond (to Pb)", "isotope": "35Cl", "quadrupole_coupling_size_MHz": 16.3, "highest_NQR_line_MHz": 8.23}}}, "ground_state": {"method": "r²SCAN+U", "program": "dft", "energy_above_hull_meV_per_atom": 81, "magnetic_order": "ferromagnetic", "kind_of_order_is_decided_in_this_method": false}, "notes_on_the_results": {"notes": ["In 10²¹ V/m², Vzz comes out as −18.1 (asymmetry 0.81) at Np. That isn't given as a value, since the f shell may be partly filled, and this calculation can't be relied on for which of its orbitals are filled.", "By Löwdin's projections, Cl1's p orbital along the axis of Vzz holds 1.73 electrons, and the two across it 1.86 each on average; Cl3's p orbital along the axis of Vzz holds 1.91 electrons, and the two across it 1.78 each on average; Cl4's p orbital along the axis of Vzz holds 1.71 electrons, and the two across it 1.88 each on average. These counts move charge from anions to cations, so they compare only between sites with like neighbours, and to about 0.03 electron. In our tests an imbalance of under 0.2 electron followed the gradient poorly.", "Where the asymmetry is near 1, Vzz's sign and axis say little.", "The remaining notes are on the crystal's structure and ground state.", "The magnetic order is undecided, since the lowest states are too close to rank with confidence.", "The gap depends on the order: in r²SCAN+U and on the same k-points, another state, with opposed spins and no net moment, has a gap that is 0.06 eV wider.", "The electrons with a U may settle in several states, and this is the lowest that a search found in this cell."]}, "run_times": {"this_property": ["r²SCAN+U single point with electric field gradients (12 atoms, 96 k-points, spin-polarised): 48 s on 16 vCPUs (Intel Xeon).", "r²SCAN+U single point (12 atoms, 96 k-points, spin-polarised): 27 s on 16 vCPUs (AMD EPYC).", "Together these used 20 vCPU-minutes."]}}